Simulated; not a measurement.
{"formula": "Sb2OSe2", "space_group": "Cmc2_1", "property": "spin–orbit splittings at the band edges", "method": {"name": "r²SCAN with spin–orbit coupling", "program": "dft", "known_error": "In our tests on 11 semiconductors with no atom heavier than tellurium, r²SCAN's split-off energies were typically 5% under the measured ones (in Carrier and Wei, arXiv:cond-mat/0403409), while its gaps are usually too narrow, and its spin splittings have had only one test against measurement (Sakano et al., arXiv:1205.3005)."}, "notes": ["The bands, and so the gap, were made self-consistent with spin–orbit coupling, with no atom moved.", "Coordinates of k are in the reciprocal axes of the conventional cell.", "The remaining notes are on the crystal's structure and ground state.", "With spin–orbit coupling a gap in r²SCAN is usually too narrow, so it needn't be nearer the real one than the gap without."], "caution": "The crystal's structure or ground state is in some doubt; see the notes after the results.", "values": {"r²SCAN_gap_without_the_coupling_eV": 0.6, "r²SCAN_gap_with_the_coupling_eV": 0.4, "valence_top_at": "near k = (0.39, 0.99, 0)", "conduction_bottom_at": "near k = (0, 0.54, 0)", "valence_spin_splitting_meV": 49, "conduction_spin_splitting_meV": 300}, "structure": {"cell": {"a": 3.923, "b": 15.444, "c": 7.897}, "sites": [["Sb", "4a", 0, 0.0643, 0], ["Sb", "4a", 0, 0.3331, 0.1707], ["O", "4a", 0, 0.1065, 0.7554], ["Se", "4a", 0, 0.2879, 0.516], ["Se", "4a", 0, 0.4541, 0.892]], "relaxed_in": "r²SCAN", "starting_structure": "a calculated one from the Alexandria database"}, "ground_state": {"method": "r²SCAN", "program": "dft", "energy_above_hull_meV_per_atom": 125, "magnetic_order": "none"}, "notes_on_the_results": {"notes": ["Without the coupling, neither edge is a threefold level that lies clear of the other bands, so no split-off energy is given.", "Spins at the valence edge: the band's two branches lie 49 meV apart, with their spins along [0 1 0]. The edge is a valley away from the k-points at which time reversal makes them meet, so it has no linear coefficient. Of such points the band comes nearest to the edge at Γ, 218 meV lower, near which its branches part by 2αk, with α of 0.21 eV Å along [0 1 0] and next to nothing across it.", "Spins at the conduction edge: the band's two branches lie 303 meV apart. The edge lies 0.186 Å⁻¹ from the zone-boundary point k = (0, 1, 0), where time reversal makes them meet, and 312 meV lower than the band there. That is more than the splitting, so the edge has been moved by something else, and no linear coefficient describes it. Close to that point the band's branches part by 2αk, with α of 1.29 eV Å along [0 1 0] and next to nothing across it, which doesn't count as the edge's.", "The remaining notes are on the crystal's structure and ground state.", "Another structure of this formula, one built by analogy with a form of Sb₂OS₂, in space group P-1, whose strongest bonds, judged by their lengths, form layers, lies 118 meV per atom below the crystal.", "Without spin–orbit coupling, a narrow gap in r²SCAN of a compound of Sb, Te, Hg or Tl can be too wide as well as too narrow."]}, "run_times": {"this_property": ["r²SCAN+SOC single point with band energies (10 atoms, 80 k-points, with a search for the band edges over many further k-points): 37 s on 16 vCPUs (AMD EPYC)."]}}